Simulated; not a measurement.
{"formula": "Cd3MnS4", "space_group": "P-43m", "property": "orbital make-up of the electronic states", "method": {"name": "r²SCAN+rVV10, with Löwdin's projections of the states", "program": "our DFT code", "known_error": "In our tests on 61 crystals, our DFT code and VASP agreed within 0.05 eV on a centre and 1 point on a share nine times in ten, but another choice of orbitals often changes a share by 10 to 60% of itself, and typically moves a centre by 0.1 eV, or by 0.3 for an early metal's d and 0.7 for a metal's p."}, "notes": ["Our DFT code projects the states on free atoms' orbitals, made orthogonal by Löwdin's method, and our own script averages over energy, so counts and shares are approximate.", "A shell's centre is the mean energy of the middle 80% of its filled states, over all its element's atoms, and its marks are the means around their 10% and 90% points. Its count includes its share of the bonds, so a formally empty shell has one too.", "In our tests against measurement (in arXiv:1505.05245 and arXiv:2007.11150), r²SCAN put the d states of Zn and Cd 1.6 to 3.2 eV too high.", "Energies are from the valence-band top, and states are counted down to −12 eV, or −17 for Cd 4d and S 3p. A shell may have gaps between its marks, so its centre is a mean and needn't be a level. Weight in a distant band can pull a mark far out, and the centre too.", "The shares of the highest filled and the lowest empty state are means over any states that are degenerate with them. Those within 0.3 eV can differ, since a flatter band nearby can outweigh that state.", "The remaining notes are on the crystal's structure and ground state.", "Without a U, the gap in r²SCAN+rVV10 of a compound with moments on an open d shell can be several times too narrow.", "r²SCAN+rVV10 can choose the wrong magnetic order, or give one to a crystal that really has none."], "caution": "Some of these results are doubtful; see the notes after them.", "structure": {"cell": {"a": 5.778}, "sites": [["Cd", "3c", 0, 0.5, 0.5], ["Mn", "1a", 0, 0, 0], ["S", "4e", 0.2413, 0.2413, 0.2413]], "relaxed_in": "r²SCAN+rVV10", "starting_structure": "a calculated one, made by putting other elements into a structure from the Materials Project or the Crystallography Open Database and relaxing it with the learned potential PET-OMat"}, "values": {"filled_shells": {"Cd 4d": {"electrons_per_atom": 10.0, "centre_eV": -7.93, "lower_mark_eV": -8.2, "upper_mark_eV": -7.4}, "Mn 3d": {"electrons_per_atom": 5.3, "centre_eV": -2.3, "lower_mark_eV": -3.8, "upper_mark_eV": -0.5}, "S 3p": {"electrons_per_atom": 5.2, "centre_eV": -2.52, "lower_mark_eV": -4.9, "upper_mark_eV": -0.9}}, "shares_within_0.3_eV_of_the_valence_band_top_percent": {"S 3p": 66, "Mn 3d": 27, "Cd 4d": 3, "the rest": 4}, "shares_within_0.3_eV_of_the_conduction_band_bottom_percent": {"S 3p": 8, "Mn 3d": 2, "the rest": 90}, "shares_of_the_highest_filled_state_percent": {"S 3p": 69, "Mn 3d": 25, "Cd 4d": 3, "the rest": 2}, "shares_of_the_lowest_empty_state_percent": {"S 3p": 3, "the rest": 97}}, "ground_state": {"method": "r²SCAN+rVV10", "program": "our DFT code", "energy_above_hull_meV_per_atom": 13, "magnetic_order": "antiferromagnetic"}, "notes_on_the_results": {"notes": ["The rest of the states lies in shells that aren't named, such as most elements' outer s, or in no orbital, as between the atoms. At the conduction-band bottom it is so large that the named shells are a poor description. Most metals' empty p shells aren't projected on, so their neighbours' counts and shares take in part of that weight."]}, "run_times": {"this_property": ["Our DFT code, r²SCAN+rVV10 single point with density of states (16 atoms, 45 k-points, 490-point k-mesh for the density of states, spin-polarised): 56 s on 16 vCPUs (Intel Xeon)."]}}